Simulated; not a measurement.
{"formula": "Cu4Au3Zn", "space_group": "Immm", "property": "electric field gradients and quadrupole couplings", "method": {"name": "r²SCAN", "program": "dft", "known_error": "These runs use's own PAW data, which differ from the ground state's."}, "notes": ["The gradients are for atoms at rest. Vzz is the tensor's principal value of largest size. A coupling is the size of eQVzz/h, for the isotope's tabulated quadrupole moment Q (Stone, IAEA, INDC(NDS)-0833, 2021). A site's number counts its element's sites in the structure's order.", "Spin–orbit coupling is left out, which can move the gradients at and beside Au. In our tests it moved some heavy elements' by next to nothing, and Bi's in Bi₂Se₃ by over half."], "caution": "Some of these results are doubtful; see the notes after them.", "structure": {"cell": {"a": 3.63, "b": 3.928, "c": 15.777}, "sites": [["Cu", "4i", 0, 0, 0.2469], ["Cu", "4j", 0.5, 0, 0.1346], ["Au", "2a", 0, 0, 0], ["Au", "4j", 0.5, 0, 0.3681], ["Zn", "2c", 0.5, 0.5, 0]], "relaxed_in": "r²SCAN", "starting_structure": "a calculated one from the Alexandria database"}, "values": {"sites": {"Cu1": {"Vzz_1e21_V_per_m2": -0.86, "asymmetry": 0.5, "isotope": "63Cu", "quadrupole_coupling_size_MHz": 4.58, "highest_NQR_line_MHz": 2.39}, "Cu2": {"Vzz_1e21_V_per_m2": 1.29, "asymmetry": 0.75, "isotope": "63Cu", "quadrupole_coupling_size_MHz": 6.88, "highest_NQR_line_MHz": 3.75}, "Au1": {"Vzz_1e21_V_per_m2": 11.0, "asymmetry": 0.98, "isotope": "197Au", "quadrupole_coupling_size_MHz": 146, "highest_NQR_line_MHz": 83.5}, "Au2": {"Vzz_1e21_V_per_m2": 5.84, "asymmetry": 0.8, "Vzz_axis": "along a", "isotope": "197Au", "quadrupole_coupling_size_MHz": 77.3, "highest_NQR_line_MHz": 42.5}, "Zn": {"Vzz_1e21_V_per_m2": -1.2, "asymmetry": 0.79, "isotope": "67Zn", "quadrupole_coupling_size_MHz": 3.54, "highest_NQR_line_MHz": 0.97}}}, "ground_state": {"method": "r²SCAN", "program": "dft", "energy_above_hull_meV_per_atom": 3, "magnetic_order": "none"}, "notes_on_the_results": {"notes": ["By Löwdin's projections in the DFT code, Au1's d orbitals hold 9.77 electrons, and dxy + dx²−y² − (dxz + dyz)/2 − dz² is −0.01, with z along the axis of Vzz; Au2's d orbitals hold 9.76 electrons, and dxy + dx²−y² − (dxz + dyz)/2 − dz² is −0.01, with z along the axis of Vzz. These counts move charge from anions to cations, so they compare only between sites with like neighbours, and to about 0.03 electron. A positive imbalance makes Vzz more positive, but uneven p orbitals, which aren't counted, often outweigh it.", "The gradient at Au1 and Au2 is less sure than the known error says. Those of linear gold(I) were 11 to 38% too small, and those of square-planar gold(III) up to 1.9 mm/s off, most of all where the measured one is near zero.", "At Cu1, Cu2 and Zn, a coarser mesh of k-points may change the gradient by up to a quarter, or by 0.04 × 10²¹ V/m² where it is small.", "Where the asymmetry is near 1, Vzz's sign and axis say little."]}, "run_times": {"this_property": ["r²SCAN single point with electric field gradients (8 atoms, 4,096 k-points): 44 s on 16 vCPUs (Intel Xeon).", "r²SCAN single point with electric field gradients on a coarser k-mesh as a check (8 atoms, 1,600 k-points): 74 s on 4 vCPUs (Intel Xeon).", "r²SCAN single point (8 atoms, 800 k-points): 46 s on 4 vCPUs (AMD EPYC).", "Together these used 20 vCPU-minutes."]}}